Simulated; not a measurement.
{"formula": "La3Au3Zn", "space_group": "C2/m", "property": "orbital make-up of the electronic states", "method": {"name": "r²SCAN, with Löwdin's projections of the states", "program": "our DFT code", "known_error": "In our tests on 61 crystals, our DFT code and VASP agreed within 0.05 eV on a centre and 1 point on a share nine times in ten, but another choice of orbitals often changes a share by 10 to 60% of itself, and typically moves a centre by 0.1 eV, or by 0.3 for an early metal's d and 0.7 for a metal's p."}, "notes": ["Our DFT code projects the states on free atoms' orbitals, made orthogonal by Löwdin's method, and our own script averages over energy, so counts and shares are approximate.", "A shell's centre is the mean energy of the middle 80% of its filled states, over all its element's atoms, and its marks are the means around their 10% and 90% points. Its count includes its share of the bonds, so a formally empty shell has one too.", "In our tests against measurement (in arXiv:1505.05245 and arXiv:2007.11150), r²SCAN put the d states of Zn and Cd 1.6 to 3.2 eV too high.", "Energies are from the Fermi level, and states are counted down to −12 eV, or −17 for La 5d and Zn 3d. A shell may have gaps between its marks, so its centre is a mean and needn't be a level. Weight in a distant band can pull a mark far out, and the centre too.", "Densities of states are of both spins, and are converged to about 5%, except beside narrow peaks and in dips. Those at the Fermi level are averaged over about 0.1 eV, so beside a steep edge they take in its tail.", "The rest of the states lies in shells that aren't named, such as most elements' outer s, or in no orbital, as between the atoms. Most metals' empty p shells aren't projected on, so their neighbours' counts and shares take in part of that weight.", "The d shell of La is wide enough to take in part of the neighbours' states, so its weight in the filled states and at the Fermi level can be too high.", "The f shell of La is empty in the free atom, so its count is mixed in from other states, and its weight in the filled states and at the Fermi level depends much on the projection.", "These states are calculated without spin–orbit coupling, which would split Au 5d."], "values": {"filled_shells": {"La 5d": {"electrons_per_atom": 2.3, "centre_eV": -2.18, "lower_mark_eV": -5.6, "upper_mark_eV": -0.2}, "La 4f": {"electrons_per_atom": 0.2, "centre_eV": -2.03, "lower_mark_eV": -5.3, "upper_mark_eV": -0.1}, "Au 5d": {"electrons_per_atom": 9.6, "centre_eV": -4.99, "lower_mark_eV": -5.8, "upper_mark_eV": -4.2}, "Zn 3d": {"electrons_per_atom": 9.9, "centre_eV": -7.55, "lower_mark_eV": -7.7, "upper_mark_eV": -7.0}}, "states_at_the_fermi_level_per_eV_per_atom": 0.82, "mean_states_per_eV_per_atom_in_ranges_from_the_fermi_level": {"−1.5 to 0 eV": 0.58, "−0.3 to 0 eV": 0.83, "0 to 0.3 eV": 0.83, "0 to 1.5 eV": 1.05}, "shares_at_the_fermi_level_percent": {"La 5d": 64, "La 4f": 7, "Au 5d": 3, "the rest": 26}, "states_at_the_fermi_level_per_eV_per_atom_of_its_element": {"La 5d": 1.22, "La 4f": 0.14, "Au 5d": 0.057, "Zn 3d": 0.007}}, "structure": {"cell": {"a": 11.295, "b": 4.341, "c": 15.68, "beta": 109.4}, "sites": [["La", "4i", 0.0414, 0, 0.3936], ["La", "4i", 0.0984, 0, 0.9208], ["La", "4i", 0.2424, 0, 0.2343], ["Au", "4i", 0.3645, 0, 0.4511], ["Au", "4i", 0.3767, 0, 0.9223], ["Au", "4i", 0.4724, 0, 0.7623], ["Zn", "4i", 0.2578, 0, 0.6059]], "relaxed_in": "r²SCAN", "starting_structure": "a calculated one from the Alexandria database"}, "ground_state": {"method": "r²SCAN", "program": "our DFT code", "energy_above_hull_meV_per_atom": 40, "magnetic_order": "none"}, "notes_on_the_results": {"notes": ["Within 1.5 eV of the Fermi level the density of states, per eV and atom and averaged over about 0.1 eV, is highest (1.36) at +0.95 eV. Within 1.5 eV of the Fermi level it is lowest (0.29) at the lower end of that range."]}, "run_times": {"this_property": ["Our DFT code, r²SCAN single point with density of states (14 atoms, 9×9×9 k-mesh, 16×16×16 k-mesh for the density of states): 4.1 min on 16 vCPUs (AMD EPYC)."]}}